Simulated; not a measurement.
{"material": "amorphous Si₆₄Al₃₆ oxynitride with 42% N", "family": "silicate glasses and oxynitrides", "design": {"base": "Si", "second": "Al", "second_percent": 36, "third": null, "third_percent": 0, "fourth": null, "fourth_percent": 0, "nitrogen": 42}, "nominal_atomic_percent": {"Al": 14.38, "N": 25.23, "O": 34.84, "Si": 25.56}, "method": "One cell of this glass, which learned potentials quenched from the melt and DFT then relaxed. One cell's values scatter about the glass's. Springs kept the hot anions from pairing. So fast a quench leaves more disorder than a real glass has, and the composition may really crystallise or unmix. VASP then calculated the cells in r²SCAN+rVV10 at one k-point, without spin. A cell counts as relaxed if no force is over 0.15 eV/Å. A learned potential proposes how the ions follow a strain or a field, and directions in which it slides are pinned. That can leave one cell's modulus a fifth too high. The moduli are Voigt's averages, an upper bound. Neighbours are counted within 1.32 times the cation's usual distance to its three nearest anions, and their means are over the cations. The mean bond length averages each kind of bond's median. The formation energy is from the elements' crystals and molecules, whose runs had their own cutoff and k-meshes, with no correction. The electrons' responses are plain r²SCAN's. The spectrum is of independent electrons on a finer mesh, with the empty bands raised by HSE06's shift. Tauc's line is fitted where α is 30,000 to 200,000 per cm, and no gap is given where it ends well below the cells' lowest transitions. The index is at 633 nm, from ε∞ in a finite field, with that spectrum's dispersion.", "check_against_measurements": {"summary": "Against measurements on dense films and bulk glasses of oxides and oxynitrides, this method's mean error, and its root-mean-square error in a change, were: density 1% low and 5% (45 cases); Young's modulus 18% low and 21% (29 cases); index 1% high and 3% (34 cases); dielectric constant κ 3% low and 37% (76 cases); Tauc gap 13% low and 23% (31 cases, and 1 with no value). Over amorphous materials of all sorts, they were 1% high and 2% for 50 bond lengths, and 1% high and 13% for 53 coordination numbers. No formation energy or thermal conductivity was compared.", "properties": {"density": {"bar": "met", "least_change_taken_as_resolved": "12%"}, "Young's modulus": {"bar": "missed, with an error in a change of 21% (23% among films), against a bar of 11% and 64% for predicting no change", "least_change_taken_as_resolved": "26%"}, "refractive index": {"bar": "missed, with an error in a change of 4.1% among films, against a bar of 3.5% and 19% for predicting no change", "least_change_taken_as_resolved": "7%"}, "dielectric constant κ": {"bar": "missed, with an error in a change of 37% (45% among films), against a bar of 15% and 90% for predicting no change", "least_change_taken_as_resolved": "57%"}, "Tauc gap": {"bar": "missed, with an error in a change of 23%, against a bar of 9% and 39% for predicting no change", "least_change_taken_as_resolved": "26%"}, "mean bond length": {"bar": "missed, with an error in a change of 2.7% among films, against a bar of 2% and 22% for predicting no change", "least_change_taken_as_resolved": "4%"}, "mean coordination number": {"bar": "missed, with an error in a change of 13% (15% among films), against a bar of 10% and 69% for predicting no change", "least_change_taken_as_resolved": "17%"}}}, "atoms_in_the_cell": {"Al": 14, "N": 26, "O": 34, "Si": 26}, "density_g_per_cm3": 2.875, "youngs_modulus_gpa": 162.084, "mean_coordination": 4.15, "mean_bond_length_angstrom": 1.751, "formation_energy_ev_per_atom": -2.122, "bulk_modulus_gpa": 118.527, "shear_modulus_gpa": 63.708, "failures": [], "structure_from_the_learned_potential": {"cubic_cell_side_angstrom": 10.534, "positions_angstrom": {"Al": [[7.966, 5.423, 7.629], [10.231, 0.398, 6.499], [5.605, 3.124, 7.826], [9.493, 10.309, 9.796], [4.928, 10.5, 3.277], [6.661, 8.12, 8.171], [5.411, 5.183, 2.885], [1.208, 8.587, 9.948], [3.53, 6.376, 5.362], [7.887, 9.929, 3.927], [6.934, 9.353, 1.13], [3.015, 6.923, 8.928], [0.697, 5.676, 0.451], [8.164, 6.783, 2.981]], "N": [[9.33, 0.459, 8.125], [2.227, 5.202, 1.354], [7.83, 10.482, 0.038], [7.71, 7.159, 6.707], [6.549, 3.689, 2.651], [8.01, 3.215, 4.761], [5.203, 6.893, 5.836], [5.196, 5.912, 1.19], [3.655, 2.981, 7.789], [5.42, 2.29, 6.108], [1.949, 3.19, 3.343], [0.013, 2.067, 5.587], [6.208, 4.87, 7.733], [8.004, 8.017, 4.389], [1.56, 10.483, 9.27], [0.729, 9.755, 1.014], [7.349, 7.391, 9.755], [2.214, 8.304, 7.895], [2.278, 7.665, 5.078], [2.715, 1.6, 5.387], [4.111, 3.54, 1.432], [9.152, 3.937, 7.319], [6.585, 1.705, 8.666], [1.384, 10.014, 6.291], [9.341, 5.938, 8.756], [3.362, 5.738, 7.144]], "O": [[6.564, 6.146, 3.813], [9.05, 9.825, 5.619], [9.305, 2.971, 2.19], [5.359, 8.456, 0.645], [3.029, 8.32, 10.371], [0.3, 8.233, 3.196], [1.904, 4.085, 5.843], [2.28, 1.609, 1.057], [8.877, 5.249, 3.125], [3.861, 9.965, 4.559], [9.724, 6.583, 0.816], [2.891, 7.778, 2.417], [9.87, 8.544, 9.581], [3.738, 0.276, 7.438], [10.382, 7.669, 6.307], [5.037, 7.358, 8.431], [9.247, 10.272, 2.88], [5.956, 1.566, 0.855], [6.909, 9.731, 7.597], [10.375, 1.489, 0.151], [7.386, 7.571, 1.645], [6.451, 9.68, 2.755], [1.194, 5.902, 3.579], [3.928, 10.069, 1.858], [7.963, 1.566, 6.408], [3.755, 5.322, 3.783], [1.355, 0.018, 3.603], [10.368, 4.075, 10.334], [6.69, 0.723, 4.335], [1.323, 6.752, 9.759], [3.66, 5.384, 9.617], [1.242, 4.333, 8.286], [8.107, 2.764, 10.477], [4.436, 1.739, 2.924]], "Si": [[5.051, 6.059, 7.376], [9.558, 2.844, 0.597], [1.692, 7.468, 3.51], [1.395, 8.233, 6.392], [1.293, 0.63, 0.247], [2.393, 0.012, 4.882], [2.26, 4.848, 3.004], [3.011, 2.431, 2.213], [7.115, 1.468, 10.246], [7.654, 0.627, 7.829], [3.782, 5.045, 0.624], [3.885, 1.74, 6.63], [10.201, 4.522, 8.545], [3.727, 8.634, 1.249], [1.524, 2.727, 5.027], [9.074, 7.107, 9.923], [2.372, 10.037, 7.865], [5.493, 2.662, 1.908], [0.228, 9.781, 2.641], [6.801, 2.032, 5.26], [6.715, 7.059, 5.202], [2.595, 4.221, 7.368], [9.132, 2.876, 6.034], [8.209, 3.785, 3.156], [6.252, 7.036, 0.507], [8.913, 8.188, 5.876]]}}, "structure_relaxed_by_dft": {"cubic_cell_side_angstrom": 10.52, "positions_angstrom": {"Al": [[7.954, 5.414, 7.628], [10.215, 0.397, 6.494], [5.599, 3.119, 7.816], [9.476, 10.299, 9.786], [4.929, 10.488, 3.283], [6.647, 8.117, 8.162], [5.408, 5.169, 2.889], [1.213, 8.584, 9.92], [3.525, 6.365, 5.351], [7.877, 9.919, 3.927], [6.922, 9.35, 1.144], [3.027, 6.935, 8.922], [0.697, 5.677, 0.454], [8.174, 6.779, 2.969]], "N": [[9.314, 0.457, 8.115], [2.22, 5.192, 1.351], [7.814, 10.466, 0.039], [7.699, 7.147, 6.698], [6.549, 3.681, 2.638], [8.005, 3.219, 4.754], [5.197, 6.881, 5.824], [5.206, 5.888, 1.186], [3.653, 2.981, 7.775], [5.418, 2.293, 6.097], [1.939, 3.183, 3.341], [0.011, 2.055, 5.582], [6.197, 4.866, 7.729], [7.997, 8.004, 4.383], [1.562, 10.48, 9.25], [0.728, 9.744, 1.006], [7.336, 7.373, 9.734], [2.216, 8.298, 7.885], [2.277, 7.659, 5.065], [2.711, 1.594, 5.378], [4.102, 3.531, 1.428], [9.138, 3.931, 7.314], [6.575, 1.701, 8.654], [1.381, 10.002, 6.279], [9.329, 5.93, 8.749], [3.348, 5.74, 7.136]], "O": [[6.568, 6.13, 3.804], [9.044, 9.814, 5.607], [9.302, 2.951, 2.195], [5.351, 8.445, 0.646], [3.03, 8.322, 10.349], [0.29, 8.215, 3.188], [1.893, 4.075, 5.843], [2.272, 1.606, 1.056], [8.883, 5.24, 3.12], [3.864, 9.943, 4.563], [9.709, 6.581, 0.824], [2.887, 7.764, 2.407], [9.858, 8.537, 9.567], [3.741, 0.276, 7.425], [10.372, 7.663, 6.306], [5.024, 7.36, 8.418], [9.231, 10.256, 2.868], [5.934, 1.55, 0.861], [6.897, 9.717, 7.559], [10.351, 1.482, 0.138], [7.382, 7.571, 1.643], [6.433, 9.645, 2.771], [1.183, 5.887, 3.583], [3.925, 10.067, 1.861], [7.952, 1.569, 6.398], [3.749, 5.315, 3.776], [1.352, 0.017, 3.594], [10.343, 4.073, 10.33], [6.689, 0.739, 4.312], [1.323, 6.752, 9.75], [3.661, 5.389, 9.604], [1.241, 4.321, 8.295], [8.082, 2.761, 10.473], [4.429, 1.739, 2.935]], "Si": [[5.039, 6.05, 7.366], [9.539, 2.836, 0.597], [1.685, 7.453, 3.503], [1.401, 8.221, 6.384], [1.293, 0.63, 0.241], [2.392, 0.005, 4.874], [2.252, 4.838, 3.001], [3.003, 2.424, 2.214], [7.092, 1.459, 10.237], [7.641, 0.63, 7.812], [3.777, 5.039, 0.625], [3.881, 1.742, 6.614], [10.186, 4.517, 8.535], [3.722, 8.632, 1.247], [1.517, 2.719, 5.021], [9.061, 7.102, 9.912], [2.374, 10.028, 7.852], [5.482, 2.656, 1.909], [0.227, 9.765, 2.63], [6.796, 2.044, 5.246], [6.709, 7.039, 5.193], [2.589, 4.219, 7.366], [9.122, 2.873, 6.027], [8.203, 3.78, 3.149], [6.247, 7.023, 0.504], [8.903, 8.175, 5.869]]}}, "run_times": ["melt and quench on the learned potential PET-MAD-S 1.6 (with VASP's single points, to correct its pressure), 6 runs (98 to 103 atoms): 5,895 to 10,337 s each on 4 vCPUs (AMD EPYC).", "r²SCAN+rVV10 relaxation in VASP, 6 runs (98 to 103 atoms): 246 to 343 s each on 16 vCPUs (AMD EPYC, Intel Xeon).", "r²SCAN response to a field in VASP, 4 runs (100 to 103 atoms): 500 to 1,128 s each on 16 vCPUs (AMD EPYC, Intel Xeon).", "r²SCAN+rVV10 force constants in VASP, 4 runs (100 to 103 atoms): 442 to 687 s each on 16 vCPUs (AMD EPYC).", "r²SCAN+rVV10 elastic constants in VASP, 6 runs (98 to 103 atoms): 570 to 744 s each on 16 vCPUs (AMD EPYC, Intel Xeon).", "HSE06 levels in VASP, 4 runs (100 to 103 atoms): 86 to 124 s each on 16 vCPUs (AMD EPYC, Intel Xeon).", "r²SCAN optical spectrum in VASP, 4 runs (100 to 103 atoms): 279 to 640 s each on 16 vCPUs (AMD EPYC, Intel Xeon)."]}